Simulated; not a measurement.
{"formula": "CuAlGeSe4", "space_group": "I-4", "property": "quasiparticle band gap", "method": {"name": "G₀W₀ from r²SCAN with the DFT code's correction for the incomplete basis, without phonons or spin–orbit coupling, but for the values that name the coupling", "program": "The DFT code, with the basis correction from", "known_error": "In our tests on 40 compounds of Cu, G₀W₀ from r²SCAN with the basis correction and the self-energy's diagonal alone missed 26 measured band gaps by 0.3 eV on average (by 14% in the median) and by 0.8 at worst, and was too wide in 6 and too narrow in 20. It lay from 0.19 eV below to 0.78 eV above the 14 measured optical gaps, which excitons can lower, and differed from them by 7% in the median. Spin–orbit coupling was included in those tests."}, "notes": ["For the gap with spin–orbit coupling, each band edge is moved as the coupling moves it in r²SCAN.", "Coordinates of k are in the reciprocal axes of the conventional cell."], "caution": "Some of these results are doubtful; see the notes after them.", "structure": {"cell": {"a": 5.526, "c": 10.735}, "sites": [["Cu", "2a", 0, 0, 0], ["Al", "2c", 0, 0.5, 0.25], ["Ge", "2b", 0, 0, 0.5], ["Se", "8g", 0.2359, 0.2582, 0.6312]], "relaxed_in": "r²SCAN", "starting_structure": "a calculated one from the Materials Project"}, "values": {"band_gap_eV": 2.12, "gap_type": "indirect, but nearly direct", "valence_top_at": "Γ", "conduction_bottom_at": "zone-boundary point k = (0.5, 0.5, 0)", "least_direct_gap_eV": 2.18, "least_direct_gap_at": "Γ", "numerical_error_eV": 0.25, "quasiparticle_weight_at_valence_top": 0.71, "quasiparticle_weight_at_conduction_bottom": 0.76, "gap_between_the_same_states_in_r²SCAN_eV": 1.34, "gap_between_the_same_states_with_bare_exchange_eV": null, "band_gap_with_spin_orbit_eV": 2.06, "least_direct_gap_with_spin_orbit_eV": 2.11}, "measured": ["Measured on CuAlGeSe4 (tetragonal): band gap 2.25 eV."], "ground_state": {"method": "r²SCAN", "program": "dft", "energy_above_hull_meV_per_atom": 0, "band_gap_eV": 1.34, "magnetic_order": "none"}, "notes_on_the_results": {"notes": ["Other k-points, in another valley or along a flat band, lie so near an edge in energy that whether the gap is direct is too close to tell. Taken at face value, the valence band is 0.04 eV lower at a point near k = (0.17, 0.17, 0) than at Γ.", "On 75 k-points, with the screening and the empty bands cut off at 100 eV, G₀W₀'s gap is an unconverged 1.93 eV between the final edge states. Extrapolating the mesh, from 32 and 75 points, changes that by 0.00 eV. The DFT code's own correction for the incomplete basis, taken from two further runs on that finer mesh, one without it and one with it and with the program's own choice of bands and screening cutoff, changes it by +0.19 eV. An edge lies between the mesh's points, where the correction is interpolated. The numerical error is about ±0.25 eV, mostly from the basis. The basis's share of that error isn't measured for this crystal, but is taken as 40% of the correction, and at least 0.25 eV.", "An edge lies at a k-point that only the coarser mesh has, so the gap with bare exchange isn't given.", "The compact d levels of Cu converge very slowly with the basis in GW, so where they form a band edge, the gap rests on the DFT code's correction for that basis, and may be off by a few tenths of an eV.", "As is usual, this G₀W₀ takes only the self-energy's diagonal, and linearises the quasiparticle equation. The weights Z are from the runs without the basis correction.", "The DFT code gives the quasiparticle levels and their correction for the basis, and our own scripts extrapolate them in k-points and interpolate them onto a denser mesh of k-points."]}, "run_times": {"this_property": ["G₀W₀@r²SCAN quasiparticle energies with their ground state (7 atoms, 32 k-points, 422 bands, 100 eV screening cutoff): 45 s on 4 vCPUs (Intel Xeon).", "G₀W₀@r²SCAN quasiparticle energies with their ground state (7 atoms, 75 k-points, 422 bands, 100 eV screening cutoff): 30 s on 16 vCPUs (Intel Xeon).", "r²SCAN single point with band energies (7 atoms, 4×4×4 k-mesh, bands at 17 k-points): 10 s on 4 vCPUs (Intel Xeon).", "G₀W₀@r²SCAN quasiparticle energies without the basis correction, with their ground state (7 atoms, 75 k-points, 422 bands, 100 eV screening cutoff): 47 s on 4 vCPUs (Intel Xeon).", "G₀W₀@r²SCAN quasiparticle energies with the basis correction, with their ground state (7 atoms, 75 k-points, 273 bands, 100 eV screening cutoff): 48 s on 4 vCPUs (Intel Xeon).", "r²SCAN+SOC single point with band energies (7 atoms, 4×4×4 k-mesh, with a search for the band edges over many further k-points): 13 s on 16 vCPUs (Intel Xeon).", "Together these used 21 vCPU-minutes."]}}